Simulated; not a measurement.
{"step": "Ru(dmbd)(CO)3* + O* → Ru(dmbd)(CO)2* + CO2*", "abbreviations": {"dmbd": "2,3-dimethylbutadiene, C6H10"}, "face": "Ru(10-11)", "about": "Part of a network of reactions for the thermal atomic layer deposition of Ru on itself. The slab was cut from the crystal at rev-vdW-DF2's lattice (a = 2.711, c = 4.276 Å), and is 6.5 Å thick, with its lowest 50% of atoms held. In rev-vdW-DF2 its surface energy is 10% above that of the lowest face that was tried, (0001). In rev-vdW-DF2's tests of this slab with Cl, CO and an adatom, a finer k-mesh than the energies' moved an energy of adsorption by up to 0.02 eV (1.0%), a wider cell (where the site was the same) by 0.008 eV (0.4%), and more held layers by 0.09 eV (4.8%), where the percentages are of those energies' mean size.", "method": "Plane-wave PAW DFT in our DFT code. rev-vdW-DF2 made the structures and vibrations, from starts that learned potentials proposed, and r²SCAN+rVV10, optB88-vdW and RPBE are single points on those structures. optB88-vdW is close kin to rev-vdW-DF2, so their agreement shows little, and RPBE has no dispersion, so it binds large fragments too weakly. A star marks what is adsorbed. Each fragment is alone in its cell on a clean face, where a film that grows is crowded and rough. Energies are electronic, with no zero-point energy unless they say so. The slab is Ru96, with its lowest 48 atoms held, in a cell of 1.59 nm² by 25 Å, with a dipole correction. Its k-mesh is 2×2 shifted for structures and 2×2 shifted for energies, which are extrapolated from a Gaussian smearing of 0.2 eV. Each energy had a search for lower electronic states. rev-vdW-DF2's also tested for a magnet, and the other methods have spin only where it found one. Wavenumbers are with the slab held still, so by the reduced mass the stretch of a bond to one of its atoms is too low, by up to about half where that atom is much the lighter. Reactants and products are each at their lowest found, and apart, from runs that aren't among those timed here. For a metal complex that any cycle doses, a whole silane, H2, O2, O3 and N2O, that is only among the forms in which it lands from the gas. Atoms count as bonded within 1.22 times the sum of their covalent radii plus 0.1 Å, and hollows of different stacking aren't told apart.", "search": "The learned potential PET-MAD began 36 scans and 80 guesses with the bonds half made, and refined the lowest. Another learned potential climbed from 32 copies of the lowest tops. DFT tried 1 of the lowest paths, and a lower one may exist. Moves between sites and conformers are taken to be faster than the step. One calculator jumped between all these structures, which is the likely cause of any warning on its trajectory's energy.", "known_errors": ["Against 15 barriers of small molecules on Ru, Rh, Ir and NiAl, derived from measurements (three are those of functionals that match molecular beams, one of them RPBE), the mean absolute error was 0.41 eV (46% of the mean size) in rev-vdW-DF2, 0.50 (55%) in r²SCAN+rVV10, 0.35 (39%) in optB88-vdW and 0.16 (18%) in RPBE. On average rev-vdW-DF2 put the 7 from the gas 0.56 eV (77%) too low, the 5 splittings on the surface 0.29 eV (31%) too low and the 3 recombinations 0.28 eV (22%) too high. In rev-vdW-DF2, 29 differences between them of over 0.2 eV (0.87 on average) were 58% off, and 86% had the right sign. So rev-vdW-DF2 missed our pass mark (0.2 eV and 25%, with differences under 50% off and 85% right in sign). RPBE met it. Trends between faces are barely tested. No measured case had a halogen, a precursor or a large ligand, or was on Mo or a silicide.", "In all 26 whole reactions that were checked against tabulated enthalpies (of metal halides, carbonyls and RuO₄), all four methods put the way from the gaseous precursor to the film too far uphill, by a mean 1.6 to 1.9 eV a molecule (47% to 57% of the mean size). Their spread doesn't show this error, and how it's shared among the steps is unknown.", "A random 162 steps were searched again on PET-MAD alone, about three times as hard and from another seed. In rev-vdW-DF2 its top was over 0.1 eV lower (about 14% of a typical barrier) in 24, and that much higher in 11. Only 10 of the lower ones were converged saddles that lead to the products, and those were at most 0.5 eV lower.", "As a test of the program alone, VASP made r²SCAN+rVV10 single points on the same structures for 1099 steps of smaller fragments without spin. Its barriers differed from our DFT code's by a mean 0.004 eV (0.6% of their mean size), and by at most 0.03."], "outcome": "On the lowest proposed path DFT couldn't converge this step's saddle, so the barrier is only an estimate, which may be too high or too low. The top is no stationary point: DFT relaxed it with its reacting coordinates held where PET-MAD's path was highest, and with springs on any other bond within the adsorbate that was about to part. ", "reaction_energy_eV": {"rev-vdW-DF2": 0.66, "r²SCAN+rVV10": 0.64, "optB88-vdW": 0.67, "RPBE": 0.54, "range": "0.13 eV, 21% of their mean size (0.03 eV without RPBE)", "signs": "agree"}, "in_rev-vdW-DF2": {"apart": {"Ru(dmbd)(CO)3*": "Ru to 4 Ru; C to 2 Ru (×2); H to 1 Ru (×2); C to 1 Ru (×2); O to 2 Ru", "O*": "O to 3 Ru", "Ru(dmbd)(CO)2*": "Ru to 4 Ru; C to 3 Ru; O to 1 Ru; C to 2 Ru; O to 2 Ru", "CO2*": "O to 1 Ru; C to 2 Ru; O to 2 Ru"}, "at_the_top": {"bonds_to_the_slab_Å": {"Ru1–Ru(s)": [2.65, 2.67, 2.75, 2.79], "C2–Ru(s)": [2.24, 2.34], "C5–Ru(s)": [2.23], "C20–Ru(s)": [2.02, 2.5], "C22–Ru(s)": [2.05, 2.05], "O23–Ru(s)": [2.23, 2.26], "O24–Ru(s)": [1.98, 2.04]}, "own_bonds_Å": {"C2–C5": 1.45, "C5–C6": 1.52, "Ru1–C10": 2.36, "C5–C10": 1.49, "Ru1–C11": 2.19, "C10–C11": 1.42, "C10–C14": 1.51, "Ru1–C18": 1.89, "C18–O19": 1.16, "C20–O21": 1.19, "Ru1–C22": 2.01, "C22–O23": 1.31, "C20–O24": 1.66}, "bader_charge_e": -1.71, "bader_charges_e": {"Ru1": 0.48, "C2": -0.25, "C5": -0.08, "C6": 0.03, "C10": -0.07, "C11": -0.11, "C14": 0.03, "C18": 0.89, "O19": -1.11, "C20": 0.99, "O21": -1.12, "C22": 0.25, "O23": -1.05, "O24": -0.82}, "work_function_eV": {"clean": 5.2, "with_it": 5.03}, "d_band_centre_of_the_bonded_atoms_when_clean_eV": -1.38, "largest_move_of_a_slab_atom_Å": 0.17}}, "notes": ["Whatever has over nine atoms other than H is in a wider cell than the rest. Each energy is taken against its own cell's clean slab."], "run_times": ["a search for a fragment's poses with the learned potential PET-MAD (119 atoms): 2,431 s on 16 vCPUs (AMD EPYC).", "a search for a step's saddles with the learned potential PET-MAD (120 atoms): 4,217 s on 16 vCPUs (Intel Xeon).", "rev-vdW-DF2 search for a saddle and its ends in our DFT code, with the learned potential PET-MAD choosing the steps (120 atoms): 6,209 s on 16 vCPUs (AMD EPYC).", "rev-vdW-DF2 relaxation of a slab in our DFT code (96 atoms): 107 s on 16 vCPUs (Intel Xeon).", "rev-vdW-DF2 single point on a slab in our DFT code, with a search for lower electronic states, 3 runs (96 to 120 atoms): 45 to 553 s each on 16 vCPUs (AMD EPYC, Intel Xeon).", "r²SCAN+rVV10 single point on a slab in our DFT code, with a search for lower electronic states, 2 runs (96 to 120 atoms): 398 to 422 s each on 16 vCPUs (AMD EPYC, Intel Xeon).", "optB88-vdW single point on a slab in our DFT code, with a search for lower electronic states, 2 runs (96 to 120 atoms): 58 to 88 s each on 16 vCPUs (AMD EPYC).", "RPBE single point on a slab in our DFT code, with a search for lower electronic states, 2 runs (96 to 120 atoms): 39 to 87 s each on 16 vCPUs (AMD EPYC, Intel Xeon).", "searches for saddles and their ends with a learned potential, and not DFT (120 atoms): 40 s on one shared H100.", "rev-vdW-DF2 force constants of an adsorbate by finite differences in our DFT code, 4 runs (120 atoms): 1,542 to 2,195 s each on 16 vCPUs (AMD EPYC, Intel Xeon)."]}